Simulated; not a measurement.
{"formula": "LaAcS4", "space_group": "Cm", "property": "spin–orbit splittings at the band edges", "method": {"name": "r²SCAN with spin–orbit coupling", "program": "dft", "known_error": "In our tests on 11 semiconductors with no atom heavier than tellurium, r²SCAN's split-off energies were typically 5% under the measured ones (in Carrier and Wei, arXiv:cond-mat/0403409), while its gaps are usually too narrow, and its spin splittings have had only one test against measurement (Sakano et al., arXiv:1205.3005)."}, "notes": ["The bands, and so the gap, were made self-consistent with spin–orbit coupling, with no atom moved.", "Coordinates of k are in the reciprocal axes of the conventional cell.", "The remaining notes are on the crystal's structure and ground state.", "The gap in r²SCAN+rVV10 is typically 20 to 30% too narrow, by our tests."], "values": {"r²SCAN_gap_without_the_coupling_eV": 2.33, "r²SCAN_gap_with_the_coupling_eV": 2.33, "valence_top_at": "near k = (0.49, 0.5, −0.49)", "conduction_bottom_at": "near k = (0.01, 0, −0.5)", "valence_spin_splitting_meV": 1, "valence_spin_splitting_coefficient_α_eV_Å": "under 0.05", "conduction_spin_splitting_meV": 0, "conduction_spin_splitting_coefficient_α_eV_Å": 0.06}, "structure": {"cell": {"a": 8.2, "b": 5.154, "c": 7.725, "beta": 98.34}, "sites": [["La", "2a", 0, 0, 0], ["Ac", "2a", 0.4025, 0, 0.4684], ["S", "2a", 0.0427, 0, 0.3747], ["S", "2a", 0.3549, 0, 0.0752], ["S", "2a", 0.6122, 0, 0.831], ["S", "2a", 0.7866, 0, 0.6528]], "relaxed_in": "r²SCAN+rVV10", "starting_structure": "a calculated one from the Alexandria database"}, "ground_state": {"method": "r²SCAN+rVV10", "program": "dft", "energy_above_hull_meV_per_atom": 71, "magnetic_order": "none"}, "notes_on_the_results": {"notes": ["Without the coupling, neither edge is a threefold level that lies clear of the other bands, so no split-off energy is given.", "Spins at the valence edge: the band's two branches lie within 1 meV of each other. Near the zone-boundary point k = (0.5, 0.5, −0.5) they have no splitting that is linear in k, or one with a coefficient under 0.05 eV Å. The fit gives about 0.042, which is too small to be resolved here.", "Spins at the conduction edge: the band's two branches lie within 1 meV of each other. Near the zone-boundary point k = (0, 0, 0.5) they part by 2αk, with a linear coefficient α of 0.06 eV Å roughly along [2 0 −1] and next to nothing across it. The spins keep mostly to one axis, along [0 1 0]. Their component along it makes up 93% of their squared length, with each direction of k weighted by its splitting squared. Rashba's pattern makes up 64% of the spins' squared length, with the same weights."]}, "run_times": {"this_property": ["r²SCAN single point, 2 runs (6 atoms): 11 s (64 k-points) and 14 s (256 k-points) on 4 vCPUs.", "r²SCAN single point with band energies, 3 runs (6 atoms, 64 k-points): from 19 s (bands at 15 k-points) to 49 s (bands at 125 k-points) on 4 vCPUs (Intel Xeon), summing to 1.7 min.", "r²SCAN+SOC single point with band energies (6 atoms, 64 k-points, with a search for the band edges over many further k-points): 2.4 min on 16 vCPUs (Intel Xeon).", "Together these used 47 vCPU-minutes."]}}